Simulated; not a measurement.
{"defect": "a vacancy of Si", "place": "4.9 Å into the Si₀.₅Ge₀.₅ from interface 2, relaxed Si₀.₅Ge₀.₅(001) under SiO₂", "stack": "SiO₂ on relaxed Si₀.₅Ge₀.₅(001)", "series": ["the Si vacancy in a stack of SiO₂ on relaxed Si₀.₅Ge₀.₅(001), by its depth at interface 2, relaxed Si₀.₅Ge₀.₅(001) under SiO₂"], "model": "The clean cell has 212 atoms and is 11.1 × 11.1 Å in the plane. It repeats 18 Å of Si₀.₅Ge₀.₅ and 12 Å of amorphous SiO₂, with no vacuum. In the plane the Si₀.₅Ge₀.₅ has r²SCAN's lattice constant (a = 5.550 Å). The alloy is ordered, but its atoms that bond to the film's anions are all Si, and those that bear H are Ge. Its band edges are those of a 16-atom cell, which in r²SCAN lay within 0.06 eV (about 10% of the gap) of the mean of six random 64-atom ones. The film is one small, fully bonded network of about 2.2 g/cm³, which stands in for the glass. The channel's atoms with one, two and three bonds to O number 5, 2 and 1 at interface 1, and 4, 3 and 2 at interface 2. The cell is one of 48 networks that were annealed by switching bonds under a model of springs, with four H atoms on chosen sorts of site. The learned potential PET-MAD relaxed the lowest, and r²SCAN chose among eight for a low energy, a clean gap, a small field in the channel and a usual density. The cell was aged until 47 anneals and pushes with PET-MAD proposed nothing that r²SCAN put 0.01 eV lower. r²SCAN then relaxed its atoms and its period. A real interface has many local structures, and this is only one.", "method": "Plane-wave PAW DFT in our DFT code, with waves that fade out about a cutoff of 510 eV and end at 561, the one k-point (¼, ¼, ¼) and 0.01 eV of Gaussian smearing. The meta-GGA r²SCAN and the screened hybrid HSE06 each relaxed all the atoms, at a fixed lattice. The learned potential PET-MAD, which knows no charge, relaxed 66 starts near this site and proposed 24 forms. Rough neutral single points, and then the relaxed states' orbitals, suggested which charges could be stable with the Fermi level between about -0.2 and 1.2 eV on HSE06's scale below. No charge past ±4 was tried, nor past ±2 in a cell that differs from the clean one only by an O atom or an added H. r²SCAN relaxed the likeliest forms, and some that were built by rule, with the charge +2, +1, 0, −1, −2, −3 or −4. In each charge that it held, it also relaxed any new form among the lowest two that another learned potential found from those forms and 32 or more distortions. That search had two rounds, whose starts and forms are counted together, repeats included. The second had more and other distortions, and handed up to twice as many forms to r²SCAN. HSE06 relaxed the lowest of them and further starts, with the charge +2, +1, 0, −1, −2, −3 or −4. Each charge's lowest state was then solved again, in every functional, with a free spin and a search for lower electronic states. A charge counts only if it stays at the defect. Its periodic images are removed by this study's own solution of Komsa and Pasquarello's model, with a Gaussian charge and a fitted dipole between layers of calculated permittivity, lined up at the far atoms. As a check, HSE06 relaxed each state again in a cell of twice the area, without that search. A layer's band edges are calculated apart, in the same functional on a k-mesh, and lined up by the potential at its inner atoms. They are the bulk material's, and lack a thin layer's confinement, though a monolayer's are those of the lone sheet. A crystal's have r²SCAN's shift from spin–orbit coupling, which nothing else has, and a glass's lie in the tails of its bands. No energy has vibrations or temperature.", "known_errors": "Against 10 measured levels of dangling bonds at Si and SiC under SiO₂, HSE06 was 0.58 eV off on average (28% of the gap). That failed our check, as it did no better between like cases than predicting no change. On Si its +1/0 levels were on average 0.31 eV too low (28%), and its 0/−1 levels 0.13 eV too high (12%). On SiC those of a C adatom over a second-layer C, which may not be the measured centre, were 2.01 eV too high (62%). Against 46 measured levels of main-group defects in bulk crystals, placed in the middle of such stacks' channels, HSE06 gave a value for 43, and was 0.13 eV off on average (7% of the gap). That missed our marks, but beat predicting no change between like cases. Against 24 measured levels of transition metals placed likewise, HSE06 was 0.18 eV off on average (13% of the gap). That passed our check. Against 9 measured levels in insulators, which are less surely assigned, HSE06 gave a value for 7, and was 0.54 eV off on average (8% of the insulator's calculated gap), mostly too low. That missed our marks, but beat predicting no change between like cases. Against 36 measured valence offsets at insulators, HSE06 was 0.73 eV off on average (36% of their size), mostly too low. That missed our marks, but beat predicting no change between like cases. HSE06's isotropic hyperfine couplings were a median of 22% from 9 measured ones. That missed our marks, but beat predicting no change between like cases. This stack's HSE06 barrier for electrons from Si₀.₅Ge₀.₅ into amorphous SiO₂, as a mean over its interfaces, is 0.82 eV (27%) under one laboratory's measurement. A 4×4 k-mesh moved r²SCAN's formation energies of seven defects by up to 0.03 eV (about 1%) in a stack on Si that is 12 Å wide, and a Si vacancy's by 0.18 eV (about 5%) in one of 11 Å. The search for forms had one round unless the method says two, and it can miss a lower one, above all in a glass. After one round, a harder search put some charge over 0.1 eV lower in r²SCAN in 18 of 70 random defects, by 0.55 eV on average (19% of those formation energies) and up to 1.3. After two, a third round did so in 8 of 50 others, by 0.47 eV on average (23% of those formation energies) and up to 1.0. A state with fewer than two unpaired electrons had our DFT code's light search for lower electronic states, and its standard one lowered none of 180 such states. In 139 defects, VASP's r²SCAN levels on the same structures differed by 0.02 eV on average (0.8% of the first layer's HSE06 gap).", "notes": ["In HSE06's charge −2 every held start rebonded, so that the defect left the site at which it was made, or spread into the glass. A level to a charge that stayed includes that rearrangement, which needn't be undone when the carrier returns.", "In r²SCAN charge −1 lies 0.91 eV lower, by its relaxation alone, once the defect has moved to a site nearby, which isn't counted here.", "In HSE06's charge −2 the defect's rebonding has left Ge24 short of a bond, about 5 Å away and 3.2 Å into the Si₀.₅Ge₀.₅ from interface 2, relaxed Si₀.₅Ge₀.₅(001) under SiO₂. A carrier on such an atom counts as staying at the defect, but the place given and the model of the images don't follow it there. ", "A cell of twice the area moves HSE06's energy of charge +1 by +0.24 eV, so the values aren't converged to better than that.", "At a level outside the gap of Si₀.₅Ge₀.₅, one of the two charges would in time give its carrier to those bands. It stays at the defect here, since this thin cell's gap is wider or its own atoms hold it."], "conventions": "Edges, levels and orbitals count from each functional's own valence edge of Si₀.₅Ge₀.₅, where that layer comes nearest to the defect. A formation energy has the Fermi level there, and exchanges atoms with Si. A solid element has its r²SCAN structure, a dense k-mesh, and no spin unless it's Cr, Mn, Fe, Co or Ni. Atoms keep their numbers in the clean stack. The near atoms' places count from the defect's centre, with z across the layers. Each is at its periodic image nearest that, so a bond may cross the cell's edge. An IAO charge is an atom's charge in our DFT code's intrinsic atomic orbitals. A distortion includes any shift of whole layers against each other, which so small a cell can exaggerate.", "the_site_in_the_clean_stack_in_HSE06": {"atoms": [{"atom": "Si30", "bonds_angstrom": ["Si 2.318", "Si 2.353", "Ge 2.363", "Ge 2.365"], "bond_angles_degrees": [105.1, 106.5, 106.7, 110.1, 110.5, 117.3], "iao_charge": 0.04}], "distances_between_its_neighbours_angstrom": [3.72, 3.75, 3.79, 3.83, 3.87, 4.03]}, "band_edges_eV": {"HSE06": {"Si₀.₅Ge₀.₅": {"valence": 0.0, "conduction": 0.93}, "amorphous SiO₂": {"valence": -4.25, "conduction": 3.22}}, "HISS": {"Si₀.₅Ge₀.₅": {"valence": 0.0, "conduction": 1.18}, "amorphous SiO₂": {"valence": -4.78, "conduction": 3.76}}, "TASK": {"Si₀.₅Ge₀.₅": {"valence": 0.0, "conduction": 0.9}, "amorphous SiO₂": {"valence": -4.01, "conduction": 4.48}}, "r²SCAN": {"Si₀.₅Ge₀.₅": {"valence": 0.0, "conduction": 0.6}, "amorphous SiO₂": {"valence": -3.63, "conduction": 2.73}}, "G₀W₀ from HSE06, in the bulk crystal, on HSE06's scale, with no like correction to the defect's levels": {"known_error": "G₀W₀'s edges aren't shown to be better than the hybrids'. It has no vertex terms or vibrations, its gap of Si is 1.41 eV, or 26% over the 1.12 measured at room temperature, and a start from r²SCAN made seven crystals' gaps 6 to 15% narrower.", "Si₀.₅Ge₀.₅": {"valence": -0.55, "conduction": 0.62}}}, "lowest held charges as the Fermi level rises through the gap of Si₀.₅Ge₀.₅": {"HSE06": ["0", "−2"], "HISS": ["0", "−2"], "TASK": ["0", "−2"], "r²SCAN": ["0", "−2"]}, "charge_transition_levels": [{"charges": "+1/0", "eV": {"HSE06": -0.26, "HISS": -0.04, "TASK": -0.46, "r²SCAN": -0.32}, "against Si₀.₅Ge₀.₅": {"under the valence edge": ["HSE06", "HISS", "TASK", "r²SCAN"]}, "in_HSE06": {"both_charges_can_be_the_lowest": true, "mass_weighted_distortion_angstrom_root_u": 8.8, "note": "The two charges differ in their bonds, so the distortion and any relaxation energy include that rebonding, which may have a barrier.", "from the edges of Si₀.₅Ge₀.₅, eV": {"over_valence": -0.26, "under_conduction": 1.19}, "from the edges of amorphous SiO₂, eV": {"over_valence": 3.99, "under_conduction": 3.48}, "at the fixed atoms of charge +1": {"vertical_level_eV": 0.19, "relaxation_energy_eV": 0.45}, "eV in a cell of twice the area": -0.41}}, {"charges": "0/−1", "eV": {"HSE06": 0.56, "HISS": 0.72, "TASK": 0.49, "r²SCAN": 0.32}, "against Si₀.₅Ge₀.₅": {"in the gap": ["HSE06", "HISS", "TASK", "r²SCAN"]}, "in_HSE06": {"both_charges_can_be_the_lowest": false, "note": "The two charges differ in their bonds, so the distortion and any relaxation energy include that rebonding, which may have a barrier.", "from the edges of Si₀.₅Ge₀.₅, eV": {"over_valence": 0.56, "under_conduction": 0.37}, "from the edges of amorphous SiO₂, eV": {"over_valence": 4.81, "under_conduction": 2.66}, "at the fixed atoms of charge 0": {"vertical_level_eV": 0.81, "relaxation_energy_eV": 0.26}, "at the fixed atoms of charge −1": {"vertical_level_eV": 0.21, "relaxation_energy_eV": 0.35}, "eV in a cell of twice the area": 0.56}}, {"charges": "0/−2", "eV": {"HSE06": 0.24, "HISS": 0.34, "TASK": 0.09, "r²SCAN": 0.03}, "against Si₀.₅Ge₀.₅": {"in the gap": ["HSE06", "HISS", "TASK", "r²SCAN"]}, "in_HSE06": {"both_charges_can_be_the_lowest": true, "mass_weighted_distortion_angstrom_root_u": 19.2, "note": "The two charges differ in their bonds, so the distortion and any relaxation energy include that rebonding, which may have a barrier.", "from the edges of Si₀.₅Ge₀.₅, eV": {"over_valence": 0.24, "under_conduction": 0.69}, "from the edges of amorphous SiO₂, eV": {"over_valence": 4.49, "under_conduction": 2.98}, "eV in a cell of twice the area": 0.2}}, {"charges": "−1/−2", "eV": {"HSE06": -0.08, "HISS": -0.04, "TASK": -0.31, "r²SCAN": -0.26}, "against Si₀.₅Ge₀.₅": {"under the valence edge": ["HSE06", "HISS", "TASK", "r²SCAN"]}, "in_HSE06": {"both_charges_can_be_the_lowest": false, "note": "The two charges differ in their bonds, so the distortion and any relaxation energy include that rebonding, which may have a barrier.", "from the edges of Si₀.₅Ge₀.₅, eV": {"over_valence": -0.08, "under_conduction": 1.01}, "from the edges of amorphous SiO₂, eV": {"over_valence": 4.17, "under_conduction": 3.3}, "at the fixed atoms of charge −1": {"vertical_level_eV": 0.92}, "at the fixed atoms of charge −2": {"vertical_level_eV": 0.76}, "eV in a cell of twice the area": -0.15}}], "U = E(q+1) + E(q−1) − 2E(q), in eV, by q": {"+1": {"r²SCAN": 0.31}, "0": {"HSE06": 0.82, "HISS": 0.76, "TASK": 0.95, "r²SCAN": 0.64}}, "charge_states": [{"charge": "+1", "formation_energy_eV": {"HSE06": 3.07, "HISS": 3.47, "r²SCAN": 3.04}, "in_HSE06": {"net_spin_moment_mu_B": 1, "atoms": [{"atom": "Si21", "bonds_angstrom": {"Si16": 2.345, "Ge13": 2.45, "Ge31": 2.461}, "bond_angles_degrees": [93.3, 102.0, 108.3], "iao_charge": 0.07, "iao_charge_in_the_clean_stack": 0.03}, {"atom": "Si38", "bonds_angstrom": {"Si48": 2.347, "Ge41": 2.383, "Ge27": 2.384}, "bond_angles_degrees": [109.6, 110.3, 112.1], "iao_charge": 0.0, "iao_charge_in_the_clean_stack": 0.04}, {"atom": "Ge22", "bonds_angstrom": {"Si14": 2.43, "Ge9": 2.461, "Ge25": 2.511}, "bond_angles_degrees": [97.5, 105.5, 106.8], "iao_charge": 0.01, "iao_charge_in_the_clean_stack": -0.05}, {"atom": "Ge37", "bonds_angstrom": {"Ge29": 2.511, "Si46": 2.576, "Ge45": 2.611}, "bond_angles_degrees": [95.6, 102.0, 103.0], "iao_charge": -0.06, "iao_charge_in_the_clean_stack": -0.05}], "distances_across_the_defect_angstrom": {"Si21–Ge37": 2.91, "Ge22–Ge37": 2.93, "Si21–Ge22": 3.4, "Si38–Ge37": 3.79, "Si21–Si38": 3.81, "Si38–Ge22": 3.82}, "largest_move_of_a_host_atom_angstrom": {"within 5 Å": 0.63, "beyond": 0.45}, "hirshfeld_spins": {"Si38": 0.47}, "hyperfine_couplings_MHz": [{"atom": "Si38", "isotope": "Si-29", "isotropic": -274.6, "principal_values": [-392.7, -215.9, -215.3]}, {"atom": "Ge37", "isotope": "Ge-73", "isotropic": -38.2, "principal_values": [-40.0, -37.8, -36.6]}, {"atom": "Ge56", "isotope": "Ge-73", "isotropic": -16.3, "principal_values": [-20.5, -14.4, -13.9]}, {"atom": "Si48", "isotope": "Si-29", "isotropic": -0.8, "principal_values": [-7.1, 1.2, 3.5]}], "localised_orbitals": [{"eV": 0.17, "spin": "down", "filling": 0.0, "share_on_the_near_atoms": 0.59, "largest_shares": {"Ge22": 0.15, "Si21": 0.12, "Ge45": 0.06, "Ge25": 0.04}}, {"eV": 0.17, "spin": "up", "filling": 0.0, "share_on_the_near_atoms": 0.58, "largest_shares": {"Ge22": 0.15, "Si21": 0.13, "Ge45": 0.06, "Ge25": 0.04}}, {"eV": 0.29, "spin": "down", "filling": 0.0, "share_on_the_near_atoms": 0.63, "largest_shares": {"Si38": 0.22, "Ge37": 0.09, "Si21": 0.06, "Ge29": 0.05}}], "included_correction_for_periodic_images_eV": 0.01, "near_atoms_angstrom": {"Ge37": [-1.15, -1.18, 0.7], "Si21": [-1.41, 0.99, -1.22], "Ge22": [1.03, -1.38, -1.26], "Si38": [1.48, 1.5, 1.22], "Si16": [-0.13, 2.55, -2.43], "Ge45": [-2.64, 0.08, 2.44], "Si46": [0.07, -2.65, 2.42], "Ge9": [2.52, 0.05, -2.6], "Si48": [0.06, 2.79, 2.57], "Ge41": [2.84, 0.08, 2.56], "Ge31": [-2.8, 2.73, -0.17], "Ge29": [-2.75, -2.81, -0.34], "Ge25": [2.8, -2.8, -0.19], "Si14": [-0.14, -2.79, -2.86], "Ge27": [2.86, 2.84, -0.18], "Ge13": [-2.72, -0.08, -2.99], "Ge54": [1.41, -1.33, 3.92]}}, "change of HSE06's formation energy in a cell of twice the area, eV": 0.24}, {"charge": "0", "formation_energy_eV": {"HSE06": 2.8, "HISS": 3.43, "r²SCAN": 2.72}, "in_HSE06": {"net_spin_moment_mu_B": 0, "atoms": [{"atom": "Si21", "bonds_angstrom": {"Si16": 2.314, "Ge31": 2.446, "Ge13": 2.659}, "bond_angles_degrees": [94.0, 95.5, 96.7], "iao_charge": 0.04, "iao_charge_in_the_clean_stack": 0.03}, {"atom": "Si38", "bonds_angstrom": {"Si48": 2.366, "Ge27": 2.421, "Ge41": 2.529}, "bond_angles_degrees": [98.9, 99.8, 109.4], "iao_charge": 0.01, "iao_charge_in_the_clean_stack": 0.04}, {"atom": "Ge22", "bonds_angstrom": {"Si14": 2.419, "Ge25": 2.503, "Ge9": 2.517, "Ge37": 2.809}, "bond_angles_degrees": [94.5, 100.4, 101.7, 105.5, 105.5, 144.8], "iao_charge": -0.01, "iao_charge_in_the_clean_stack": -0.05}, {"atom": "Ge37", "bonds_angstrom": {"Si46": 2.433, "Ge29": 2.474, "Ge45": 2.603, "Ge22": 2.809}, "bond_angles_degrees": [99.0, 99.8, 99.9, 102.0, 109.2, 144.4], "iao_charge": -0.04, "iao_charge_in_the_clean_stack": -0.05}], "distances_across_the_defect_angstrom": {"Si21–Si38": 2.78, "Ge22–Ge37": 2.81, "Si21–Ge22": 3.31, "Si21–Ge37": 3.32, "Si38–Ge22": 3.58, "Si38–Ge37": 3.7}, "new_bonds_angstrom": {"Ge22–Ge37": 2.81}, "largest_move_of_a_host_atom_angstrom": {"within 5 Å": 0.6, "beyond": 0.55}, "localised_orbitals": [{"eV": 0.78, "spin": "both", "filling": 0.0, "share_on_the_near_atoms": 0.59, "largest_shares": {"Ge22": 0.12, "Si21": 0.08, "Ge37": 0.08, "Ge45": 0.07}}, {"eV": 0.84, "spin": "both", "filling": 0.0, "share_on_the_near_atoms": 0.6, "largest_shares": {"Si38": 0.11, "Si21": 0.11, "Ge37": 0.08, "Ge22": 0.04}}], "included_correction_for_periodic_images_eV": 0.0, "near_atoms_angstrom": {"Si21": [-0.93, 1.31, -1.0], "Ge37": [-1.09, -1.47, 0.82], "Ge22": [0.92, -1.43, -1.15], "Si38": [1.11, 1.52, 0.87], "Ge45": [-2.57, 0.02, 2.35], "Ge9": [2.42, 0.04, -2.53], "Ge41": [2.62, 0.11, 2.34], "Ge13": [-2.45, 0.05, -2.77], "Si46": [0.05, -2.8, 2.5], "Si16": [-0.06, 2.79, -2.55], "Si48": [0.03, 2.82, 2.53], "Ge31": [-2.7, 2.78, -0.17], "Ge25": [2.79, -2.81, -0.22], "Si14": [-0.12, -2.81, -2.85], "Ge29": [-2.77, -2.87, -0.32], "Ge27": [2.8, 2.85, -0.23], "Ge54": [1.38, -1.34, 3.87]}}, "change of HSE06's formation energy in a cell of twice the area, eV": 0.09, "higher_forms_without_the_electronic_search": {"HSE06": [{"eV_higher": 0.29, "net_spin_moment_mu_B": 0, "new_bonds_angstrom": {"Si21–Ge37": 2.55, "Ge22–Ge37": 2.61, "Ge37–Si38": 2.51}, "broken_bonds_angstrom": {"Ge29–Ge37": 3.31, "Ge37–Ge45": 2.92, "Ge37–Si46": 2.91}}], "r²SCAN": [{"eV_higher": 0.13, "net_spin_moment_mu_B": 0}, {"eV_higher": 0.19, "net_spin_moment_mu_B": 0, "new_bonds_angstrom": {"Si21–Ge37": 2.55, "Ge22–Ge37": 2.6, "Ge37–Si38": 2.51}, "broken_bonds_angstrom": {"Ge29–Ge37": 3.33, "Ge37–Ge45": 2.92, "Ge37–Si46": 2.95}}, {"eV_higher": 0.49, "net_spin_moment_mu_B": 0, "new_bonds_angstrom": {"Si7–Si21": 2.37, "Si16–Si38": 2.54, "Ge22–Ge37": 2.79}, "broken_bonds_angstrom": {"Si7–Si16": 3.65}}]}}, {"charge": "−1", "formation_energy_eV": {"HSE06": 3.36, "HISS": 4.14, "r²SCAN": 3.04}, "in_HSE06": {"net_spin_moment_mu_B": 1, "atoms": [{"atom": "Si21", "bonds_angstrom": {"Si16": 2.389, "Ge31": 2.529, "Ge13": 2.721}, "bond_angles_degrees": [86.6, 88.0, 91.2], "iao_charge": 0.09, "iao_charge_in_the_clean_stack": 0.03}, {"atom": "Si38", "bonds_angstrom": {"Si48": 2.37, "Ge27": 2.419, "Ge41": 2.482}, "bond_angles_degrees": [99.2, 101.0, 108.5], "iao_charge": -0.05, "iao_charge_in_the_clean_stack": 0.04}, {"atom": "Ge22", "bonds_angstrom": {"Si14": 2.422, "Ge9": 2.451, "Ge25": 2.49}, "bond_angles_degrees": [98.6, 104.6, 107.6], "iao_charge": -0.1, "iao_charge_in_the_clean_stack": -0.05}, {"atom": "Ge37", "bonds_angstrom": {"Ge29": 2.483, "Si46": 2.501, "Ge45": 2.518}, "bond_angles_degrees": [99.5, 102.6, 106.4], "iao_charge": -0.08, "iao_charge_in_the_clean_stack": -0.05}], "distances_across_the_defect_angstrom": {"Si21–Si38": 2.71, "Si21–Ge37": 2.73, "Si21–Ge22": 3.09, "Ge22–Ge37": 3.26, "Si38–Ge22": 3.6, "Si38–Ge37": 3.62}, "largest_move_of_a_host_atom_angstrom": {"within 5 Å": 0.83, "beyond": 0.22}, "hirshfeld_spins": {"Ge22": 0.29, "Ge37": 0.07, "Ge45": 0.06, "Ge9": 0.05}, "hyperfine_couplings_MHz": [{"atom": "Ge22", "isotope": "Ge-73", "isotropic": -167.2, "principal_values": [-198.8, -151.7, -151.1]}, {"atom": "Ge37", "isotope": "Ge-73", "isotropic": -73.7, "principal_values": [-79.0, -72.1, -69.9]}, {"atom": "Ge45", "isotope": "Ge-73", "isotropic": -23.7, "principal_values": [-31.0, -20.3, -19.9]}, {"atom": "Ge31", "isotope": "Ge-73", "isotropic": -14.7, "principal_values": [-21.2, -11.6, -11.5]}], "localised_orbitals": [{"eV": -0.12, "spin": "up", "filling": 1.0, "share_on_the_near_atoms": 0.54, "largest_shares": {"Si38": 0.12, "Ge13": 0.09, "Ge37": 0.08, "Si21": 0.05}}, {"eV": -0.07, "spin": "down", "filling": 1.0, "share_on_the_near_atoms": 0.56, "largest_shares": {"Si38": 0.13, "Ge13": 0.1, "Ge37": 0.09, "Si21": 0.05}}, {"eV": 0.24, "spin": "up", "filling": 1.0, "share_on_the_near_atoms": 0.57, "largest_shares": {"Ge22": 0.17, "Ge37": 0.08, "Ge45": 0.06, "Ge9": 0.04}}, {"eV": 0.89, "spin": "down", "filling": 0.0, "share_on_the_near_atoms": 0.63, "largest_shares": {"Ge22": 0.24, "Ge37": 0.07, "Ge45": 0.06, "Si14": 0.05}}, {"eV": 1.27, "spin": "up", "filling": 0.0, "share_on_the_near_atoms": 0.51, "largest_shares": {"Si21": 0.11, "Ge37": 0.07, "Si38": 0.07, "Si46": 0.06}}, {"eV": 1.29, "spin": "down", "filling": 0.0, "share_on_the_near_atoms": 0.48, "largest_shares": {"Si21": 0.1, "Ge37": 0.06, "Si38": 0.06, "Si46": 0.06}}], "included_correction_for_periodic_images_eV": 0.04, "near_atoms_angstrom": {"Si21": [-0.9, 0.96, -0.78], "Ge37": [-1.31, -1.21, 0.83], "Si38": [1.13, 1.46, 0.94], "Ge22": [1.11, -1.32, -1.35], "Si16": [-0.1, 2.54, -2.39], "Ge41": [2.64, 0.13, 2.4], "Si46": [-0.01, -2.65, 2.4], "Ge45": [-2.74, 0.04, 2.48], "Ge13": [-2.49, -0.01, -2.77], "Ge31": [-2.66, 2.65, -0.13], "Ge9": [2.63, 0.05, -2.69], "Si48": [0.03, 2.81, 2.55], "Ge25": [2.8, -2.79, -0.26], "Ge27": [2.79, 2.82, -0.19], "Si14": [-0.08, -2.79, -2.86], "Ge29": [-2.81, -2.84, -0.3], "Ge54": [1.35, -1.32, 3.87]}}, "change of HSE06's formation energy in a cell of twice the area, eV": 0.09, "higher_forms_without_the_electronic_search": {"HSE06": [{"eV_higher": 0.04, "net_spin_moment_mu_B": 1, "new_bonds_angstrom": {"Ge22–Ge37": 2.73}}], "r²SCAN": [{"eV_higher": 0.07, "net_spin_moment_mu_B": 1, "new_bonds_angstrom": {"Ge22–Ge37": 2.76}}, {"eV_higher": 0.68, "net_spin_moment_mu_B": 1, "new_bonds_angstrom": {"Si7–Si21": 2.37, "Si16–Si38": 2.53}, "broken_bonds_angstrom": {"Si7–Si16": 3.66}}]}}, {"charge": "−2", "formation_energy_eV": {"HSE06": 3.28, "HISS": 4.1, "r²SCAN": 2.77}, "in_HSE06": {"net_spin_moment_mu_B": 0, "atoms": [{"atom": "Si21", "bonds_angstrom": {"Si38": 2.359, "Ge22": 2.372, "Ge37": 2.43, "Si16": 2.515}, "bond_angles_degrees": [98.6, 100.9, 108.6, 109.0, 114.8, 122.5], "iao_charge": -0.03, "iao_charge_in_the_clean_stack": 0.03}, {"atom": "Si38", "bonds_angstrom": {"Si48": 2.358, "Si21": 2.359, "Ge41": 2.397, "Ge27": 2.408}, "bond_angles_degrees": [106.3, 106.7, 109.5, 109.7, 109.9, 114.5], "iao_charge": 0.03, "iao_charge_in_the_clean_stack": 0.04}, {"atom": "Ge22", "bonds_angstrom": {"Si21": 2.372, "Ge9": 2.433, "Si14": 2.436, "Ge25": 2.441}, "bond_angles_degrees": [101.5, 105.6, 107.9, 111.7, 111.8, 117.9], "iao_charge": -0.07, "iao_charge_in_the_clean_stack": -0.05}, {"atom": "Ge37", "bonds_angstrom": {"Si21": 2.43, "Si46": 2.434, "Ge45": 2.447, "Ge29": 2.488}, "bond_angles_degrees": [106.1, 106.8, 107.6, 109.6, 112.9, 113.8], "iao_charge": -0.04, "iao_charge_in_the_clean_stack": -0.05}, {"atom": "Ge13", "bonds_angstrom": {"Si2": 2.417, "Ge18": 2.439, "Ge5": 2.469, "Si16": 2.496}, "bond_angles_degrees": [90.9, 98.5, 111.7, 115.2, 120.2, 122.1], "iao_charge": -0.12, "iao_charge_in_the_clean_stack": -0.08}, {"atom": "Si16", "bonds_angstrom": {"Si6": 2.436, "Si7": 2.463, "Ge13": 2.496, "Si21": 2.515, "Ge31": 2.619}, "iao_charge": 0.01, "iao_charge_in_the_clean_stack": -0.15}, {"atom": "Ge24", "bonds_angstrom": {"Si32": 2.413, "Ge27": 2.474, "Ge11": 2.504}, "bond_angles_degrees": [99.1, 99.5, 100.6], "iao_charge": -0.22, "iao_charge_in_the_clean_stack": -0.04}, {"atom": "Ge31", "bonds_angstrom": {"Si34": 2.477, "Ge39": 2.484, "Ge20": 2.494, "Si16": 2.619}, "bond_angles_degrees": [101.7, 105.5, 105.9, 108.9, 110.2, 123.1], "iao_charge": -0.13, "iao_charge_in_the_clean_stack": -0.04}], "distances_across_the_defect_angstrom": {"Si21–Si38": 2.36, "Si21–Ge22": 2.37, "Si21–Ge37": 2.43, "Ge22–Ge37": 3.64, "Si38–Ge22": 3.85, "Si38–Ge37": 3.89}, "new_bonds_angstrom": {"Ge13–Si16": 2.5, "Si16–Ge31": 2.62, "Si21–Ge22": 2.37, "Si21–Ge37": 2.43, "Si21–Si38": 2.36}, "broken_bonds_angstrom": {"Ge13–Si21": 3.88, "Si16–Ge24": 3.31, "Si21–Ge31": 3.63}, "largest_move_of_a_host_atom_angstrom": {"within 5 Å": 2.03, "beyond": 0.63}, "localised_orbitals": [{"eV": 0.81, "spin": "both", "filling": 1.0, "share_on_the_near_atoms": 0.5, "largest_shares": {"Ge31": 0.11, "Si7": 0.11, "Si21": 0.1, "Si6": 0.08}}], "included_correction_for_periodic_images_eV": 0.11, "near_atoms_angstrom": {"Si21": [-0.01, 0.28, -0.28], "Ge37": [-1.32, -1.27, 1.04], "Ge22": [1.29, -1.29, -1.49], "Si38": [1.41, 1.49, 1.16], "Si16": [-0.99, 1.63, -2.16], "Si46": [0.04, -2.69, 2.47], "Ge45": [-2.73, 0.11, 2.5], "Si48": [0.02, 2.82, 2.53], "Ge41": [2.84, 0.13, 2.53], "Ge31": [-2.63, 2.78, -0.48], "Ge9": [2.7, 0.16, -2.83], "Ge25": [2.81, -2.72, -0.24], "Ge29": [-2.75, -2.78, -0.31], "Si14": [-0.11, -2.72, -2.89], "Ge27": [2.76, 2.91, -0.24], "Si6": [0.89, 1.44, -3.69], "Ge13": [-2.67, 0.04, -3.1], "Ge54": [1.41, -1.3, 3.9], "Si34": [-4.08, 1.51, 1.09], "Ge39": [-1.32, 4.2, 1.09], "Ge24": [1.2, 4.08, -1.76], "Ge18": [-4.15, -1.28, -1.68], "Ge5": [-1.72, -1.81, -4.45], "Si7": [-1.87, 3.17, -3.88], "Si32": [0.12, -5.51, -0.22], "Si2": [-3.84, 1.85, -4.18], "Ge20": [-4.15, 4.35, -1.69], "Ge11": [2.81, -5.43, -2.84]}}, "change of HSE06's formation energy in a cell of twice the area, eV": 0.02, "higher_forms_without_the_electronic_search": {"r²SCAN": [{"eV_higher": 0.61, "net_spin_moment_mu_B": 0, "new_bonds_angstrom": {"Si21–Ge22": 2.38, "Ge22–Ge37": 2.56, "Ge22–Si38": 2.46}, "broken_bonds_angstrom": {"Si14–Ge22": 3.29, "Ge22–Ge25": 3.51}}, {"eV_higher": 0.84, "net_spin_moment_mu_B": 0, "new_bonds_angstrom": {"Si21–Ge37": 2.5, "Ge22–Ge37": 2.47, "Ge37–Si38": 2.47}, "broken_bonds_angstrom": {"Ge29–Ge37": 3.43, "Ge37–Ge45": 3.25}}]}}], "HSE06's levels beyond that range, without the electronic search, eV": {"+2/+1": -0.52, "−2/−3": 2.04, "−2/−4": 1.72}, "agreement_of_the_functionals": {"formation_energies_of_one_sign": "4 of 4"}, "run_times": ["r²SCAN relaxation in our DFT code, 2 runs (211 to 212 atoms): 49 to 364 s each on 16 vCPUs (AMD EPYC, AMD EPYC 9755).", "search of the defect's forms with the learned potential PET-MAD, 2 runs (211 atoms): 282 to 417 s each on 16 vCPUs (AMD EPYC, Intel Xeon).", "r²SCAN single point with a search for lower states in our DFT code (212 atoms): 142 s on 16 vCPUs (AMD EPYC).", "r²SCAN rough single points on the proposed forms in our DFT code, 6 runs (211 atoms): 108 to 157 s each on 16 vCPUs (AMD EPYC, AMD EPYC 9755, Intel Xeon 6975P-C).", "r²SCAN relaxation in our DFT code, 58 runs (211 to 212 atoms): 11 to 40 s each on one H100.", "relaxations with a learned potential, and not DFT, 14 runs (211 atoms): 3 to 8 s each on one shared H100.", "r²SCAN single point with a search for lower states in our DFT code, 7 runs (211 atoms): 12 to 20 s each on one H100.", "HSE06 relaxation in our DFT code (212 atoms): 384 s on 16 vCPUs (AMD EPYC).", "HSE06 single point with a search for lower states in our DFT code, 10 runs (211 to 212 atoms): 33 to 98 s each on one H100.", "HSE06 relaxation in our DFT code, 16 runs (211 to 423 atoms): 14 to 171 s each on one H100.", "HISS single point with a search for lower states in our DFT code, 4 runs (211 atoms): 47 to 51 s each on one H100.", "HISS single point with a search for lower states in our DFT code (212 atoms): 56 s on one H200.", "TASK single point with a search for lower states in our DFT code, 4 runs (211 atoms): 12 to 13 s each on one H100.", "TASK single point with a search for lower states in our DFT code (212 atoms): 108 s on 16 vCPUs (AMD EPYC).", "HSE06 relaxation in our DFT code (424 atoms): 531 s on 60 vCPUs (AMD EPYC)."]}